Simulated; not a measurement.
{"case": "Cl as an interstitial at the interface of Si₀.₅Ge₀.₅ on Si(001)", "method": "The results below are calculated by density functional theory, and not measured. Each follows the name of its functional. The learned potential PET-MAD relaxed 150 starting structures. From its lowest, the roomiest holes and displacements of the best, r²SCAN in our DFT code (PAW, 500 eV, Gaussian smearing of 0.1 eV) relaxed 38 to 0.02 eV/Å on a shifted 3×3 k-mesh, and gave the listed sites' values on 7×7. The cell keeps the clean superlattice's size. HSE06, also in our DFT code, ran on the whole cell at r²SCAN's structures. Its value is its difference from r²SCAN on 3×3, added to r²SCAN's. Taking that on 2×2 instead moves the energies and shifts that are given by up to 0.01 eV. Band edges are the bulk crystal's in the same functional, placed in the cell by the potential at its atoms. For the lower density, only each region's lowest site, and any undistorted rival of a distorted one, were relaxed again by r²SCAN in a wider cell, with spin where they had it and values on 4×4. The meshes leave a change of under about 0.03 eV between the densities unresolved. A site has spin only where a moment is given. Nothing has spin–orbit coupling.", "check_against_measurements": "Eight partition energies, of B, P and As between Si or Ge and SiGe and of Be and Zn at junctions on GaAs and InP, were compared with values worked out from measured concentrations, after scaling to the measured alloy where that differed. r²SCAN had the preferred side right in all eight and missed them by 0.05 eV (root mean square), and HSE06 by 0.07 eV, against 0.12 eV for guessing no preference. Arsenic was tested only against Ge, and the values on Si are means over two ordered alloys, of which that with 25% Ge gave P no preference. No measurement tested the segregation energies to the interface itself, the shifts, the offsets, any interstitial, any other dopant or host, or any other sort of junction.", "numerical_checks": "In 13 cases at such junctions, r²SCAN single points in VASP came within 0.02 eV of our DFT code's for one segregation energy each and any shift, and a finer k-mesh moved those by up to 0.02 eV. A longer search found no lower site for that energy. In eight more, with Li, Na, Cu, Br, Tl, Pb, Sc and Cd, r²SCAN in VASP came within 0.03 eV.", "limits": "This is one ordered interface at 0 K, with one dopant atom in each cell. It has no steps, dislocations, vacancies, clusters or second phases, which can dominate a real sample, and nothing tests whether so much of the dopant would dissolve.", "interface": "Calculated figures here are r²SCAN's, unless another method is named. The cell is a coherent (001) superlattice of 27 Å of Si and 28 Å of Si₀.₅Ge₀.₅, in the diamond structure, at r²SCAN's lattice constant of Si (a = 5.444 Å). The Si₀.₅Ge₀.₅ is compressed by 1.9% in the plane. The Si₀.₅Ge₀.₅ is an ordered stand-in for the random alloy, in which every atom has two Ge and two Si neighbours. The atoms and the period were relaxed in r²SCAN from the ideal lattice's sites. No intermixed or stepped interface was tried, and there are no dislocations.", "definitions": "The segregation energy is that of the cell with Cl on the lowest site found at the interface, less that with it on the lowest found in one side's interior, both as an interstitial. It is negative where the dopant prefers the interface, which reaches from about 2.7 Å under the boundary to 2.8 Å over it. The boundary is the height at which Si, below, meets Si₀.₅Ge₀.₅. The energies in sites count from that lowest site at the interface. Every cell is neutral and has one dopant, so in an interior too the dopants form a sheet. Its carriers can pass to the other side, 1 to 2 nm away, so that reference isn't a bulk crystal's at a set Fermi level. The shift is the rise that the dopant gives to the bands of Si₀.₅Ge₀.₅ against those of Si, from the electrostatic potential at each side's deep atoms, followed along its slope to the boundary. Only one of the cell's two interfaces is doped. An offset is the edge of Si₀.₅Ge₀.₅ less that of Si. It wasn't tried in place of Si or Ge, where it may lie lower.", "warnings": ["The alloy is one ordered arrangement. In r²SCAN two such alloys on Si departed from a steady trend with Ge by about 0.1 eV in the conduction offset and 0.06 eV in donors' energies, so smaller values needn't have a random alloy's sign.", "Some of these results are doubtful; see the notes after them."], "dopant_density_in_1e14_per_cm2": 1.69, "segregation_energy_eV": {"from the interior of Si": {"r2SCAN": -0.09, "HSE06": -0.09}, "from the interior of Si₀.₅Ge₀.₅": {"r2SCAN": -0.02, "HSE06": -0.02}}, "band_offset_shift_eV": {"r2SCAN": null, "HSE06": null}, "lowest_site_at_the_interface": {"relaxed_in": "r2SCAN", "place": "the interface", "sort": "as an interstitial", "height_over_the_boundary_A": 0.7, "neighbours": "2 Si at 2.17 to 2.18 Å", "largest_move_of_another_atom_A": 0.7}, "partition_energy_eV": {"inside Si₀.₅Ge₀.₅ less inside Si": {"r2SCAN": -0.07, "HSE06": -0.07}}, "band_offsets_eV": {"r2SCAN": {"clean": {"valence": 0.33, "conduction": 0.1}}, "HSE06": {"clean": {"valence": 0.38, "conduction": 0.08}}}, "at_a_lower_density_in_r2SCAN": {"dopant_density_in_1e14_per_cm2": 0.84, "segregation_energy_eV": {"from the interior of Si": -0.07, "from the interior of Si₀.₅Ge₀.₅": -0.01}, "band_offset_shift_eV": null, "neighbours_at_the_interface": "2 Si at 2.15 to 2.18 Å"}, "sites": [{"relaxed_in": "r2SCAN", "place": "the interior of Si", "sort": "as an interstitial", "height_over_the_boundary_A": -14.3, "neighbours": "2 Si at 2.17 to 2.18 Å", "largest_move_of_another_atom_A": 0.8, "counts_as_the_interface": false, "energy_eV": {"r2SCAN": 0.09}}, {"relaxed_in": "r2SCAN", "place": "the interior of Si", "sort": "as an interstitial", "height_over_the_boundary_A": -12.9, "neighbours": "2 Si at 2.17 to 2.18 Å", "largest_move_of_another_atom_A": 0.8, "counts_as_the_interface": false, "energy_eV": {"r2SCAN": 0.09, "HSE06": 0.09}}, {"relaxed_in": "r2SCAN", "place": "the interface", "sort": "as an interstitial", "height_over_the_boundary_A": -2.0, "neighbours": "2 Si at 2.17 to 2.19 Å", "largest_move_of_another_atom_A": 0.8, "counts_as_the_interface": true, "energy_eV": {"r2SCAN": 0.04}, "band_offset_shift_eV": {"r2SCAN": null}}, {"relaxed_in": "r2SCAN", "place": "the interface", "sort": "as an interstitial", "height_over_the_boundary_A": -0.7, "neighbours": "2 Si at 2.17 to 2.18 Å", "largest_move_of_another_atom_A": 0.8, "counts_as_the_interface": true, "energy_eV": {"r2SCAN": 0.06}, "band_offset_shift_eV": {"r2SCAN": null}}, {"relaxed_in": "r2SCAN", "place": "the interface", "sort": "as an interstitial", "height_over_the_boundary_A": -0.6, "neighbours": "2 Si at 2.17 to 2.19 Å", "largest_move_of_another_atom_A": 0.8, "counts_as_the_interface": true, "energy_eV": {"r2SCAN": 0.02, "HSE06": 0.02}, "band_offset_shift_eV": {"r2SCAN": null, "HSE06": null}}, {"relaxed_in": "r2SCAN", "place": "the interface", "sort": "as an interstitial", "height_over_the_boundary_A": 0.7, "neighbours": "2 Si at 2.17 to 2.18 Å", "largest_move_of_another_atom_A": 0.7, "counts_as_the_interface": true, "energy_eV": {"r2SCAN": 0.0, "HSE06": 0.0}, "band_offset_shift_eV": {"r2SCAN": null, "HSE06": null}}, {"relaxed_in": "r2SCAN", "place": "the interior of Si₀.₅Ge₀.₅", "sort": "as an interstitial", "height_over_the_boundary_A": 13.3, "neighbours": "2 Si at 2.18 to 2.20 Å", "largest_move_of_another_atom_A": 0.8, "counts_as_the_interface": false, "energy_eV": {"r2SCAN": 0.02}}, {"relaxed_in": "r2SCAN", "place": "the interior of Si₀.₅Ge₀.₅", "sort": "as an interstitial", "height_over_the_boundary_A": 14.8, "neighbours": "2 Si at 2.18 to 2.20 Å", "largest_move_of_another_atom_A": 0.8, "counts_as_the_interface": false, "energy_eV": {"r2SCAN": 0.02, "HSE06": 0.02}}], "change_in_an_electrons_potential_energy": {"about": "In r²SCAN, with the dopant on that lowest site: the median over the other atoms in slices of 4 Å, against the deep atoms of Si.", "height_over_the_boundary_A": [-26, -22, -18, -14, -10, -6, -2, 2, 6, 11, 14, 18, 22, 26], "eV": [-0.01, 0.0, 0.01, 0.01, -0.01, -0.06, -0.25, -0.31, -0.18, -0.12, -0.1, -0.07, -0.05, -0.03]}, "why_null": ["For r²SCAN's shift, HSE06's shift, the lower density's shift and a shift in sites: the doped cell has a partly filled band or bent bands, so that the shift depends on where it's read."], "structures": {"about": "Cartesian positions in Å, both relaxed in r²SCAN. The doped one has the lowest site at the interface, and began from PET-MAD's relaxed structure. Atoms count from 1.", "cell": [[7.6995, 0.0, 0.0], [0.0, 7.6995, 0.0], [0.0, 0.0, 55.3415]], "boundary_z": 27.25, "clean": ["Si 0.008 -0.029 0.707", "Si 3.858 3.821 0.707", "Si 3.843 0.025 0.694", "Si -0.007 3.874 0.694", "Si 1.928 0.006 2.065", "Si 5.778 3.856 2.066", "Si 5.772 -0.008 2.053", "Si 1.922 3.841 2.052", "Si 1.918 1.927 3.427", "Si 5.767 5.777 3.427", "Si 1.932 5.771 3.414", "Si 5.782 1.921 3.414", "Si 3.852 1.925 4.776", "Si 0.003 5.775 4.775", "Si 3.846 5.772 4.788", "Si -0.003 1.922 4.788", "Si 0.001 -0.004 6.144", "Si 3.850 3.846 6.144", "Si 3.849 0.001 6.142", "Si -0.001 3.851 6.142", "Si 1.925 0.000 7.505", "Si 5.775 3.850 7.505", "Si 5.774 -0.003 7.503", "Si 1.924 3.847 7.503", "Si 1.923 1.924 8.866", "Si 5.773 5.774 8.866", "Si 1.926 5.773 8.864", "Si 5.775 1.923 8.864", "Si 3.850 1.924 10.226", "Si 0.000 5.773 10.226", "Si 3.849 5.773 10.227", "Si -0.001 1.924 10.227", "Si -0.001 -0.002 11.588", "Si 3.850 3.848 11.588", "Si 3.849 -0.001 11.588", "Si 0.000 3.849 11.588", "Si 1.924 -0.001 12.949", "Si 5.774 3.849 12.949", "Si 5.774 -0.001 12.949", "Si 1.925 3.848 12.949", "Si 1.925 1.923 14.311", "Si 5.774 5.773 14.311", "Si 1.924 5.774 14.310", "Si 5.774 1.924 14.310", "Si 3.849 1.923 15.672", "Si 0.000 5.773 15.672", "Si 3.849 5.774 15.672", "Si 0.000 1.924 15.672", "Si -0.001 -0.001 17.032", "Si 3.849 3.849 17.032", "Si 3.850 -0.002 17.034", "Si 0.000 3.848 17.034", "Si 1.923 -0.001 18.394", "Si 5.773 3.849 18.393", "Si 5.775 0.000 18.395", "Si 1.925 3.849 18.395", "Si 1.925 1.923 19.755", "Si 5.775 5.773 19.755", "Si 1.924 5.775 19.757", "Si 5.774 1.925 19.757", "Si 3.849 1.922 21.118", "Si -0.001 5.772 21.118", "Si 3.851 5.778 21.116", "Si 0.001 1.928 21.116", "Si -0.003 0.002 22.472", "Si 3.847 3.852 22.472", "Si 3.852 -0.001 22.485", "Si 0.003 3.849 22.485", "Si 1.917 -0.001 23.833", "Si 5.768 3.848 23.833", "Si 5.782 0.004 23.846", "Si 1.932 3.854 23.846", "Si 1.929 1.919 25.195", "Si 5.779 5.769 25.195", "Si 1.922 5.784 25.208", "Si 5.772 1.934 25.208", "Si 3.844 1.901 26.567", "Si -0.007 5.751 26.567", "Si 3.858 5.804 26.553", "Si 0.008 1.955 26.553", "Ge -0.032 0.011 27.934", "Ge 3.818 3.860 27.934", "Si 3.875 -0.005 27.949", "Si 0.025 3.845 27.950", "Ge 1.940 -0.030 29.343", "Ge 5.789 3.819 29.343", "Si 5.756 0.026 29.358", "Si 1.906 3.877 29.358", "Ge 1.954 1.942 30.748", "Ge 5.804 5.792 30.748", "Si 1.897 5.758 30.763", "Si 5.746 1.907 30.763", "Si 3.866 1.905 32.169", "Si 0.016 5.754 32.169", "Ge 3.832 5.799 32.154", "Ge -0.018 1.949 32.154", "Ge -0.024 -0.017 33.567", "Ge 3.826 3.833 33.566", "Si 3.870 0.018 33.569", "Si 0.020 3.867 33.569", "Ge 1.945 -0.023 34.973", "Ge 5.794 3.827 34.972", "Si 5.754 0.022 34.976", "Si 1.905 3.871 34.975", "Ge 1.948 1.946 36.379", "Ge 5.797 5.796 36.379", "Si 1.903 5.756 36.381", "Si 5.753 1.907 36.381", "Si 3.869 1.906 37.788", "Si 0.018 5.756 37.787", "Ge 3.828 5.797 37.785", "Ge -0.021 1.948 37.785", "Ge -0.023 -0.020 39.192", "Ge 3.827 3.830 39.192", "Si 3.869 0.020 39.192", "Si 0.019 3.870 39.192", "Ge 1.945 -0.021 40.598", "Ge 5.796 3.829 40.598", "Si 5.754 0.021 40.598", "Si 1.904 3.871 40.598", "Ge 1.945 1.948 42.004", "Ge 5.796 5.797 42.004", "Si 1.904 5.756 42.004", "Si 5.754 1.906 42.004", "Si 3.869 1.907 43.410", "Si 0.019 5.756 43.410", "Ge 3.827 5.797 43.410", "Ge -0.023 1.947 43.411", "Ge -0.022 -0.021 44.818", "Ge 3.828 3.829 44.817", "Si 3.868 0.021 44.815", "Si 0.018 3.871 44.815", "Ge 1.948 -0.020 46.224", "Ge 5.796 3.830 46.224", "Si 5.752 0.021 46.221", "Si 1.903 3.870 46.221", "Ge 1.945 1.949 47.629", "Ge 5.793 5.799 47.630", "Si 1.904 5.755 47.627", "Si 5.754 1.905 47.627", "Si 3.870 1.909 49.033", "Si 0.019 5.759 49.032", "Ge 3.825 5.792 49.036", "Ge -0.024 1.943 49.036", "Ge -0.018 -0.023 50.448", "Ge 3.832 3.826 50.448", "Si 3.865 0.022 50.433", "Si 0.016 3.872 50.433", "Ge 1.954 -0.016 51.854", "Ge 5.804 3.833 51.854", "Si 5.746 0.018 51.839", "Si 1.897 3.869 51.839", "Ge 1.939 1.957 53.259", "Ge 5.790 5.806 53.259", "Si 1.906 5.749 53.245", "Si 5.756 1.899 53.244", "Si 3.875 1.930 54.652", "Si 0.025 5.780 54.653", "Ge 3.818 5.765 54.668", "Ge -0.032 1.915 54.668"], "doped": ["Si 0.013 -0.037 0.697", "Si 3.863 3.813 0.698", "Si 3.848 0.017 0.684", "Si -0.001 3.867 0.684", "Si 1.934 0.006 2.050", "Si 5.784 3.855 2.050", "Si 5.778 -0.010 2.037", "Si 1.928 3.840 2.037", "Si 1.923 1.928 3.406", "Si 5.773 5.778 3.406", "Si 1.938 5.772 3.392", "Si 5.788 1.922 3.392", "Si 3.858 1.934 4.748", "Si 0.009 5.783 4.748", "Si 3.852 5.781 4.761", "Si 0.002 1.931 4.761", "Si 0.007 0.007 6.111", "Si 3.857 3.856 6.111", "Si 3.854 0.013 6.108", "Si 0.005 3.863 6.109", "Si 1.932 0.018 7.466", "Si 5.780 3.868 7.466", "Si 5.780 0.016 7.464", "Si 1.931 3.866 7.464", "Si 1.930 1.944 8.822", "Si 5.779 5.795 8.822", "Si 1.933 5.794 8.819", "Si 5.781 1.944 8.820", "Si 3.856 1.951 10.177", "Si 0.006 5.802 10.173", "Si 3.855 5.801 10.178", "Si 0.005 1.951 10.176", "Si 0.006 0.028 11.530", "Si 3.856 3.878 11.533", "Si 3.855 0.029 11.534", "Si 0.006 3.880 11.529", "Si 1.929 0.036 12.888", "Si 5.783 3.886 12.886", "Si 5.782 0.036 12.887", "Si 1.929 3.886 12.886", "Si 1.927 1.964 14.242", "Si 5.782 5.812 14.243", "Si 1.928 5.812 14.243", "Si 5.784 1.964 14.241", "Si 3.856 1.974 15.590", "Si 0.006 5.819 15.603", "Si 3.855 5.821 15.594", "Si 0.006 1.971 15.603", "Si 0.005 0.047 16.959", "Si 3.855 3.897 16.947", "Si 3.856 0.052 16.942", "Si 0.006 3.897 16.963", "Si 1.939 0.058 18.304", "Si 5.772 3.905 18.311", "Si 5.771 0.060 18.306", "Si 1.939 3.905 18.312", "Si 1.939 1.980 19.666", "Si 5.766 5.837 19.659", "Si 1.945 5.838 19.661", "Si 5.770 1.982 19.668", "Si 3.853 1.980 21.040", "Si 0.004 5.867 20.980", "Si 3.856 5.836 21.043", "Si 0.005 2.005 21.003", "Si 0.003 0.081 22.352", "Si 3.851 3.907 22.402", "Si 3.858 0.059 22.413", "Si 0.004 3.955 22.324", "Si 1.900 0.073 23.740", "Si 5.811 3.933 23.720", "Si 5.810 0.072 23.751", "Si 1.892 3.945 23.727", "Si 1.847 2.009 25.069", "Si 5.825 5.840 25.104", "Si 1.874 5.857 25.114", "Si 5.865 2.011 25.084", "Si 3.851 2.595 26.094", "Si -0.007 5.764 26.532", "Si 3.855 6.085 26.339", "Si 0.016 1.967 26.561", "Ge -0.041 -0.022 27.948", "Ge 3.818 4.280 27.919", "Si 3.865 -0.612 28.372", "Si 0.025 3.861 27.941", "Ge 1.808 -0.235 29.535", "Ge 5.790 3.806 29.347", "Si 5.857 -0.176 29.537", "Si 1.901 3.860 29.363", "Ge 1.954 1.876 30.751", "Ge 5.883 5.630 30.929", "Si 1.824 5.587 30.940", "Si 5.728 1.838 30.762", "Si 3.860 1.835 32.194", "Si 0.020 5.610 32.391", "Ge 3.832 5.711 32.225", "Ge -0.029 1.892 32.169", "Ge -0.027 -0.065 33.630", "Ge 3.818 3.741 33.630", "Si 3.864 -0.048 33.611", "Si 0.012 3.717 33.716", "Ge 1.947 -0.080 35.028", "Ge 5.765 3.728 35.065", "Si 5.743 -0.039 35.028", "Si 1.917 3.770 35.067", "Ge 1.961 1.859 36.468", "Ge 5.790 5.728 36.426", "Si 1.901 5.687 36.428", "Si 5.735 1.817 36.465", "Si 3.868 1.826 37.877", "Si 0.015 5.691 37.832", "Ge 3.824 5.737 37.835", "Ge -0.025 1.876 37.846", "Ge -0.025 -0.091 39.245", "Ge 3.826 3.772 39.246", "Si 3.867 -0.057 39.263", "Si 0.017 3.808 39.238", "Ge 1.939 -0.085 40.653", "Ge 5.796 3.775 40.645", "Si 5.756 -0.044 40.654", "Si 1.901 3.815 40.643", "Ge 1.944 1.893 42.045", "Ge 5.799 5.738 42.055", "Si 1.901 5.696 42.053", "Si 5.755 1.851 42.045", "Si 3.869 1.858 43.445", "Si 0.020 5.704 43.456", "Ge 3.827 5.746 43.450", "Ge -0.023 1.899 43.448", "Ge -0.020 -0.067 44.851", "Ge 3.829 3.780 44.851", "Si 3.870 -0.025 44.846", "Si 0.020 3.821 44.853", "Ge 1.949 -0.059 46.251", "Ge 5.797 3.789 46.253", "Si 5.754 -0.019 46.248", "Si 1.906 3.828 46.251", "Ge 1.948 1.911 47.654", "Ge 5.796 5.761 47.652", "Si 1.908 5.717 47.649", "Si 5.757 1.866 47.651", "Si 3.873 1.878 49.052", "Si 0.023 5.729 49.049", "Ge 3.828 5.763 49.053", "Ge -0.022 1.912 49.054", "Ge -0.014 -0.052 50.460", "Ge 3.836 3.799 50.460", "Si 3.870 -0.006 50.446", "Si 0.020 3.844 50.444", "Ge 1.958 -0.037 51.861", "Ge 5.808 3.814 51.861", "Si 5.751 -0.003 51.846", "Si 1.901 3.847 51.845", "Ge 1.945 1.938 53.260", "Ge 5.795 5.788 53.261", "Si 1.911 5.731 53.246", "Si 5.761 1.881 53.245", "Si 3.880 1.920 54.648", "Si 0.031 5.770 54.648", "Ge 3.823 5.755 54.664", "Ge -0.027 1.905 54.663", "Cl 3.812 1.529 27.995"]}, "notes_on_the_results": {"warnings": ["A form of the main sites' sort that r²SCAN puts up to 0.3 eV lower was set aside, in which an atom beside Cl bonds to one beside its copy in the next cell. Where such forms were tried in a wider cell of bulk-like Si, they didn't survive."]}, "run_times": ["r²SCAN relaxation in our DFT code, 51 runs (160 to 321 atoms): 76 to 1,966 s each on 16 vCPUs (AMD EPYC, Intel Xeon).", "search of the dopant's sites with the learned potential PET-MAD (160 atoms): 274 s on 16 vCPUs (Intel Xeon).", "r²SCAN single point in our DFT code, 26 runs (160 to 161 atoms): 34 to 614 s each on 16 vCPUs (AMD EPYC, Intel Xeon).", "HSE06 single point in our DFT code, 5 runs (160 to 161 atoms): 185 to 236 s each on 32 vCPUs (AMD EPYC).", "HSE06 single point in our DFT code, 5 runs (160 to 161 atoms): 114 to 208 s each on 16 vCPUs (AMD EPYC).", "r²SCAN single point in our DFT code, 4 runs (320 to 321 atoms): 284 to 453 s each on 32 vCPUs (AMD EPYC).", "r²SCAN band edges of a bulk crystal in our DFT code, 4 runs (2 to 8 atoms): 4 to 14 s each on 16 vCPUs (AMD EPYC).", "HSE06 band edges of a bulk crystal in our DFT code, 2 runs (2 to 8 atoms): 6 to 22 s each on 16 vCPUs (AMD EPYC)."]}